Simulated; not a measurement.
{"property": "adsorption energy", "adsorbate": "NH2", "adsorbate_name": "amino radical", "adsorbate_formula": "H2N", "surface": "Ru(0001), with a full layer of H in fcc hollows", "series": ["Adsorption of NHx on Ru(0001), with a full layer of H in fcc hollows, changing the number of H", "Adsorption of the radicals CH3, NH2, OH and F on Ru(0001), with a full layer of H in fcc hollows, changing the element", "Adsorption of NH2 on Ru(0001), changing how the surface is ended"], "definition": "The energy of the slab with one adsorbate, less those of the relaxed clean slab and the free adsorbate, so that a negative one means binding. It has no zero-point, thermal or spin–orbit term.", "method": "Plane-wave PAW DFT, with a dipole correction and Gaussian smearing of 0.2 eV, extrapolated to none. r²SCAN+rVV10 relaxed the slabs at a cutoff of 570 eV with a shifted 2×2 mesh, and their energies are single points with a shifted 3×3 mesh. rev-vdW-DF2, vdW-DF2 and RPBE each relaxed the lowest structure and its references again, with no search of its own (so a looser form may be lower in it) and with the slab scaled to its own lattice, at 510 eV (570 for vdW-DF2). The free adsorbate is in a box, at Γ with 0.01 eV of smearing. The DFT code's cutoffs are the middle of a smooth edge, and its single points have its search for lower electronic states. The slab's runs have no spin, and that with the adsorbate was tested for a magnetic state.", "slab": "The slab was cut from the bulk crystal, with 4 atomic layers. The lowest 2 are held at the bulk's places. Its cell has 64 Ru and 16 H, and one adsorbate on one side, which is 0.99 per nm².", "search": "The learned potential PET-MAD with D3 and another learned potential proposed poses from 208 starts and 24 further moves. DFT took a few steps in 12 trials, and went on to relax 3. The search was for the whole molecule, and didn't look for its reactions, whose products may lie much lower. Starts were put in contact, so a barrier may lie between the gas and a structure here.", "known_errors": "This sort of face wasn't checked against measurements. On others r²SCAN+rVV10 mostly bound small adsorbates too strongly, with mean errors of 23% for atoms, radicals and CO on bare metals, 31% for other molecules there and 41% on bare conducting compounds. Against the RPA on its own structures, on Cu, Ru, Mo and TiN, r²SCAN+rVV10 bound molecules more strongly by 0.42 eV on average (44%, in 38 cases), and atoms and radicals by 0.45 eV (12%, in 17). rev-vdW-DF2 did so by 21% and 13%. In 70 random cases, two searches that were at least as thorough as this one differed by over 0.05 eV in five (by up to 1.2 eV, or about 50%), and in a sixth only one of them found a minimum with the molecule whole. So a lower structure is missed in a few per cent or more. In 25 cases, 1.3 to 2 times the area moved the energy by 0.02 eV on average (1%), and 0.19 at most. On ten metallic faces two more held layers moved CO's and O's energies by 0.06 eV on average (2%), and by 0.13 at most.", "adsorption_energy_eV": {"r²SCAN+rVV10": -2.07, "rev-vdW-DF2": -2.18, "vdW-DF2": -1.7, "RPBE": -1.54}, "agreement": "The 4 functionals agree on the sign. They span 0.64 eV, or 31% of r²SCAN+rVV10's value.", "lower_product_from_another_start": {"about": "So in r²SCAN+rVV10 the whole adsorbate is at best metastable. The barrier to this wasn't calculated and may be high, and other products may lie lower.", "binding": "It has become NH3 (with H from the slab, bonded to the surface's Ru). Within the slab 3 Ru–H bonds opened.", "energy_from_the_same_zero_eV": {"r²SCAN+rVV10": -2.66, "rev-vdW-DF2": -2.78, "vdW-DF2": -2.56, "RPBE": -2.29}}, "in_r²SCAN+rVV10": {"geometry": {"about": "A bond here is a distance within 0.4 Å of the sum of two covalent radii, or 0.3 Å with H.", "binding": "Its N is bonded to 2 Ru of the surface. Within the slab 3 Ru–H bonds opened and 1 Ru–H bond formed.", "bonds_to_the_surface": {"adsorbate N (which had bonds to 2 H) to surface Ru (which had 3 H among its neighbours)": {"ang": [2.09, 2.1], "bond_index_ICOBI": [0.48, 0.48]}}, "height_of_its_lowest_N_over_the_outermost_Ru_ang": 1.69, "its_most_changed_bonds_free_and_adsorbed_ang": {"N–H": [[1.026, 1.015], [1.026, 1.018]]}, "angles_free_and_adsorbed_deg": {"at its bonded N": [[102.8], [107.9]]}, "largest_move_in_the_slab_but_for_H_ang": {"Ru": 0.13}, "shortest_distance_to_its_periodic_images_ang": 9.4}, "parts_of_the_energy_eV": {"straining_the_slab": 1.04, "straining_the_adsorbate": 0.03, "joining_the_two_in_those_shapes": -3.14}, "rVV10's_term_within_the_whole_eV": -0.18, "bader_charges_e": {"net_on_the_adsorbate's_atoms": -0.31, "at_its_closest_bonds_before_and_after": {"adsorbate N (which had bonds to 2 H)": [-0.67, -1.08], "surface Ru (which had 3 H among its neighbours)": [0.21, 0.33]}}, "dipole_of_the_free_adsorbate_debye": 1.77, "work_function_clean_and_covered_eV": [5.08, 4.54], "d_band_centre_of_the_clean_site_from_the_fermi_level_eV": {"Ru": -1.82}, "moments_muB": {"free_adsorbate": 1.0, "clean_slab": 0.0, "slab_with_the_adsorbate": 0.0, "of_which_on_the_adsorbate_by_hirshfeld": 0.0}, "vibrations": {"about": "Harmonic and unscaled. The slab is fixed. Modes against the surface are rough, and those under 100 cm⁻¹ aren't listed.", "free_per_cm": [3455, 3361, 1531], "adsorbed_per_cm": [3517, 3411, 1563, 777, 709, 687, 501, 336, 240], "change_of_zero_point_energy_on_adsorption_eV": 0.21}, "structure": {"about": "In Å, from the slab's nearest atom, with z along the outward normal.", "cell_ang": [[10.788, 0.0, 0.0], [-5.394, 9.343, 0.0], [0.0, 0.0, 24.0]], "adsorbate": ["N -1.26 -0.33 1.64", "H -1.25 -1.21 2.14", "H -1.27 0.42 2.32"], "nearest_atoms_of_the_slab": ["Ru 0.00 0.00 0.00", "Ru -2.56 -0.02 0.02", "H 0.08 1.62 0.93", "H -2.65 1.60 0.93", "Ru -1.30 -2.37 -0.13", "H 0.06 -3.12 0.93", "H -2.64 -3.10 0.97", "H 1.41 -0.73 0.93", "H -3.96 -0.76 0.97", "H 1.42 -2.29 1.66", "Ru -1.28 2.40 -0.08", "Ru 1.42 -2.33 0.07", "Ru -3.97 -2.33 -0.07", "H -1.27 3.90 0.99"]}}, "as_the_other_functionals_relaxed_it": {"rev-vdW-DF2": {"lattice_longer_by_percent": 0.5, "bond_from_its_N_to_Ru_ang": 2.1}, "vdW-DF2": {"lattice_longer_by_percent": 3.6, "bond_from_its_N_to_Ru_ang": 2.16}, "RPBE": {"lattice_longer_by_percent": 1.4, "bond_from_its_N_to_Ru_ang": 2.12}}, "orbital_levels_from_the_vacuum_eV": {"about": "An empty level within 1.2 eV of the vacuum is left out.", "r²SCAN+rVV10": {"free_adsorbate": {"highest_filled": -7.51, "lowest_empty": -3.56}}}, "runs_below": "They are those on the slab with its adsorbate, and any that ran out of memory. The references' had like inputs, and are left out with their warnings. The first steps were stopped after six on purpose, which the DFT code can call a failure.", "run_times": ["relaxations with a learned potential, and not DFT (83 atoms): 17 s on one shared H100.", "search for poses with the learned potential PET-MAD-S 1.6.0 and D3 (83 atoms): 296 s on 16 vCPUs (Intel Xeon).", "r²SCAN+rVV10 first steps from several poses in the DFT code, 4 runs (83 atoms): 214 to 729 s each on 8 vCPUs (AMD EPYC, Intel Xeon).", "r²SCAN+rVV10 forces at displaced structures, for vibrations, in the DFT code (83 atoms): 684 s on 8 vCPUs (AMD EPYC).", "r²SCAN+rVV10 single point (83 atoms): 775 s on 16 vCPUs (AMD EPYC).", "r²SCAN+rVV10 single point (83 atoms): 220 s on 8 vCPUs (AMD EPYC).", "rev-vdW-DF2 relaxation, 2 runs (83 atoms): 82 to 86 s each on 8 vCPUs (AMD EPYC).", "rev-vdW-DF2 single point, 2 runs (83 atoms): 68 to 75 s each on 8 vCPUs (AMD EPYC).", "vdW-DF2 relaxation, 2 runs (83 atoms): 108 to 300 s each on 8 vCPUs (AMD EPYC, Intel Xeon).", "vdW-DF2 single point, 2 runs (83 atoms): 69 to 93 s each on 8 vCPUs (AMD EPYC).", "RPBE relaxation, 2 runs (83 atoms): 55 to 85 s each on 8 vCPUs (AMD EPYC).", "RPBE single point, 2 runs (83 atoms): 66 to 68 s each on 8 vCPUs (AMD EPYC)."]}